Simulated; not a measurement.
{"formula": "Hf3Al4C6", "space_group": "R-3m", "property": "surface energy and work function", "of": {"face": "(1 0 -1 1)", "termination": "C, with Hf at 0.88 Å and Al at 1.32 Å beneath it as cut"}, "method": {"name": "r²SCAN on a slab", "program": "dft", "known_error": "In our r²SCAN tests, work functions were 0.2 eV too low on average and up to 0.7 (37 faces of 16 crystals), and five elements' mean surface energies within 21% of measurement; compounds' are untested."}, "notes": ["The surface stress is rough: in our test on one face of a metal, it went from 0.8 to 1.9 N/m with the mesh and the thickness.", "The cut isn't flat, but goes round some atoms.", "The cut breaks 14.8 Hf–C (2.33 to 2.36 Å) and 7.4 Al–C (1.94 to 2.12 Å) bonds per nm², for the two new faces together.", "The slab is bare and stoichiometric. A learned potential (PET-OMat) chose its cut and starting positions, from which r²SCAN relaxed it. A reconstruction may have been missed, and no other thickness was tried.", "The values leave out spin–orbit coupling."], "values": {"surface_energy_J_per_m2": 2.73, "work_function_eV": 4.69, "tensile_surface_stress_averaged_over_directions_N_per_m": 0.1, "outer_atoms_move_out_from_slab_middle_A": {"C": -0.36}}, "structure": {"cell": {"a": 3.312, "c": 48.865}, "sites": [["Hf", "3a", 0, 0, 0], ["Hf", "6c", 0, 0, 0.3879], ["Al", "6c", 0, 0, 0.1478], ["Al", "6c", 0, 0, 0.2319], ["C", "6c", 0, 0, 0.0827], ["C", "6c", 0, 0, 0.1923], ["C", "6c", 0, 0, 0.3059]], "relaxed_in": "r²SCAN", "starting_structure": "a calculated one from the Materials Project", "slab": {"atoms": 52, "thickness_A": 11.5, "surface_cell": {"a": 3.31, "b": 16.4, "gamma": 95.8}}}, "ground_state": {"method": "r²SCAN", "program": "dft", "energy_above_hull_meV_per_atom": 20, "magnetic_order": "none"}, "run_times": {"this_property": ["The learned potential PET-OMat, first guess at the structure, which DFT may not use (13 atoms): 12 s on 4 vCPUs (Intel Xeon).", "The learned potential PET-OMat, screening and relaxations of candidate slabs, 3 runs (at most 112 atoms): from 96 s (1 face) to 2.8 min (15 faces) on 16 vCPUs, summing to 6.1 min.", "r²SCAN relaxation in a fixed cell (13 atoms, 121 k-points, cell with vacuum, 4 steps): 15 s on 4 vCPUs (Intel Xeon Platinum 8375C).", "r²SCAN relaxation in a fixed cell, 2 runs (52 atoms, 33 k-points, cell with vacuum): 80 s (7 steps) and 83 s (6 steps) on 16 vCPUs (AMD EPYC).", "r²SCAN single point, 2 runs (13 atoms): 31 s (289 k-points, cell with vacuum) and 75 s (1,156 k-points) on 4 vCPUs (Intel Xeon).", "r²SCAN single point, 4 runs: from 37 s (13 atoms, 1,564 k-points) to 1.7 min (52 atoms, 68 k-points, cell with vacuum) on 16 vCPUs (AMD EPYC), summing to 5.3 min.", "Together these used 3.9 vCPU-hours.", "These runs were for 3 cuts of its faces together."]}}